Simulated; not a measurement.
{"formula": "MgB2", "space_group": "P6/mmm", "property": "relaxed structure and ground state", "method": {"name": "r²SCAN", "program": "ABINIT 10.8.3", "in_general": "The crystal is relaxed with density functional theory in ABINIT, a plane-wave PAW code, using r²SCAN, a meta-GGA functional, with spin. DFT starts from a learned potential's guess (PET-MAD or PET-OMat) where that lies near the starting structure, and from the starting structure too where the guess goes far. A few collinear magnetic orders are tried wherever a moment survives, and the relaxation keeps the starting symmetry unless such an order lowers it. All this is at 0 K, for perfectly ordered crystals, without zero-point energy, spin–orbit coupling, a Hubbard U or long-range dispersion forces. ABINIT's PAW files are the JTH set, which was made with PBE."}, "values": {"volume_Å3_per_atom": 9.57, "density_g_per_cm3": 2.66, "formation_energy_eV_per_atom": -0.18, "band_gap_eV": 0.0, "magnetic_order": "none"}, "structure": {"cell": {"a": 3.071, "c": 3.516}, "sites": [["Mg", "1a", 0, 0, 0], ["B", "2d", "1/3", "2/3", 0.5]], "relaxed_in": "r²SCAN", "starting_structure": "a measured one from the Crystallography Open Database", "before_relaxation": {"space_group": "P6/mmm", "cell": {"a": 3.085, "c": 3.523}, "sites": [["Mg", "1a", 0, 0, 0], ["B", "2d", "1/3", "2/3", 0.5]]}}, "measured": ["Measured at an unlisted temperature: a = 3.085 Å and c = 3.523 Å (J. Appl. Chem. USSR, engl. trans. 44, 970, 1971; COD 1000026). The relaxed volume is 1.1% smaller."], "notes_on_the_results": {"notes": ["Relaxed MgB₂: space group P6/mmm, 3 atoms in the primitive cell, 9.57 Å³ per atom, 2.66 g/cm³", "Neighbours: Mg has 12 B at 2.50 Å and 6 Mg at 3.07 Å. B has 3 B at 1.77 Å and 6 Mg at 2.50 Å.", "Formation energy: −0.180 eV per atom, from hcp Mg (space group P6_3/mmc) and α-rhombohedral B (space group R-3m).", "Magnetism: no moments survive from a start with parallel spins.", "Band gap (r²SCAN): none, so it is a metal. The density of states at the Fermi level, averaged over about 0.1 eV, is 0.22 per eV per atom."]}, "run_times": {"this_calculation": ["ABINIT, r²SCAN single point (3 atoms, 6×6×6 k-mesh, spin-polarised, light settings): 25 s on 16 vCPUs (Intel Xeon).", "The learned potential PET-OMat, finite-difference Hessian to precondition DFT's relaxation, 2 runs (3 atoms): 9 s each on 4 vCPUs (AMD EPYC).", "ABINIT, r²SCAN relaxation, 2 runs (3 atoms): 33 s (900 k-points, 2 steps) and 64 s (4,335 k-points, 3 steps) on 16 vCPUs.", "ABINIT, r²SCAN single point with band energies (3 atoms, 1,859 k-points, bands at 288 k-points): 27 s on 16 vCPUs (Intel Xeon).", "Together these used 41 vCPU-minutes."]}}